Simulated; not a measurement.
{"formula": "Ni21B6Sb2", "space_group": "Fm-3m", "property": "Bader charges", "method": {"name": "r²SCAN, with Bader's analysis of the density", "program": "our DFT code", "known_error": "In our tests on over 100 crystals, our DFT code's and VASP's mean charges of an element differed by 0.01 e in the median, and by about 0.3 e at most, in perchlorates, where our DFT code's match a calculation with all the electrons."}, "notes": ["Sites are numbered by element in the order of the structure's list, and are given only where an element's atoms differ by 0.05 e or more.", "A Bader charge is not an oxidation state: in a salt it's usually smaller, and in an alloy it also counts how the atoms share the space.", "Our own script averages the atoms' charges, and gives any maximum of the density on a bond between two like atoms of a non-metal or metalloid to those atoms.", "Electrons between the atoms, as in an electride, count as an atom's unless the density has a maximum there.", "The values leave out spin–orbit coupling.", "The remaining notes are on the crystal's structure and ground state.", "r²SCAN can give a metal moments that are too large, or that the real one lacks, and can choose the wrong order."], "values": {"mean_charges_e": {"Ni": 0.04, "B": -0.31, "Sb": 0.45}, "charges_of_unlike_sites_e": {"Ni1": 0.19, "Ni2": 0.01, "Ni3": 0.05}, "mean_basin_volumes_Å3": {"Ni": 10.1, "B": 7.2, "Sb": 16.5}}, "structure": {"cell": {"a": 10.492}, "sites": [["Ni", "4a", 0, 0, 0], ["Ni", "32f", 0.3843, 0.3843, 0.3843], ["Ni", "48h", 0, 0.168, 0.168], ["B", "24e", 0.272, 0, 0], ["Sb", "8c", 0.25, 0.25, 0.25]], "relaxed_in": "r²SCAN", "starting_structure": "a measured one from the Crystallography Open Database"}, "ground_state": {"method": "r²SCAN", "program": "our DFT code", "energy_above_hull_meV_per_atom": 0, "magnetic_order": "ferromagnetic"}, "run_times": {"this_property": ["Our DFT code, r²SCAN single point with Bader charges (29 atoms, 8×8×8 k-mesh, spin-polarised): 95 s on 16 vCPUs (AMD EPYC)."]}}